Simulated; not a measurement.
{"formula": "Sr2Ag2AsP", "space_group": "P-6m2", "property": "band gap under pressure", "method": {"name": "r²SCAN, from cells of slightly less and more volume with the shape and atoms relaxed, at 0 K", "program": "dft", "known_error": "In our tests of r²SCAN on nine mostly stiff crystals without moments, the gap's dE/d ln V was on average 1.0 eV from the measured one and its dE/dP 7 meV per GPa, though a soft crystal's error per GPa can be many times that."}, "caution": "The crystal's structure or ground state is in some doubt; see the notes after the results.", "structure": {"cell": {"a": 4.475, "c": 8.345}, "sites": [["Sr", "2g", 0, 0, 0.2467], ["Ag", "1c", "1/3", "2/3", 0], ["Ag", "1f", "2/3", "1/3", 0.5], ["As", "1d", "1/3", "2/3", 0.5], ["P", "1e", "2/3", "1/3", 0]], "relaxed_in": "r²SCAN", "starting_structure": "a calculated one from the Open Quantum Materials Database"}, "values": {"gap_slope_with_pressure_meV_per_GPa": 64.4, "gap_slope_with_log_volume_eV": -3.56, "least_direct_gap_slope_with_log_volume_eV": -3.56, "hydrostatic_bulk_modulus_GPa": 55.3}, "ground_state": {"method": "r²SCAN", "program": "dft", "energy_above_hull_meV_per_atom": 5, "band_gap_eV": 0.32, "magnetic_order": "none"}, "notes_on_the_results": {"notes": ["With 1% less and more volume (steps of 0.01 in ln V), and the shape and atoms relaxed, the pressure changes by +0.56 and −0.54 GPa, which is a bulk modulus of 55.3 GPa. Each 1% of volume changes a by 0.22% and c by 0.55%.", "The r²SCAN gap changes by +36 meV when squeezed and by −36 meV when stretched, so dE/d ln V is −3.56 eV and dE/dP is 64.4 meV per GPa.", "The gap stays direct, so the least direct gap has nearly the same slope.", "The remaining notes are on the crystal's structure and ground state.", "In r²SCAN, a gap as narrow as this crystal's is often half the real one, or less."]}, "run_times": {"this_property": ["r²SCAN relaxation in a fixed cell, 5 runs (6 atoms, 405 k-points): from 13 s (1 step) to 22 s (2 steps) on 4 vCPUs (AMD EPYC), summing to 84 s.", "r²SCAN single point with band energies, 3 runs (6 atoms, 196 k-points, bands at 39 k-points): 13 to 15 s each on 4 vCPUs (AMD EPYC), summing to 41 s.", "Together these used 8.3 vCPU-minutes."]}}